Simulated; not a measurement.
{"material": "Fm-3m LaS(100) on Fm-3m Pt(100)", "family": "joints between two conductors", "design": {"substrate": "Pt", "film": "LaS", "fit": 1}, "method": "One abrupt interface between two stoichiometric slabs in vacuum, at 0 K, with the film strained to the substrate. Indices are on the axes of each space group's standard setting. Each crystal was relaxed beforehand in r²SCAN+rVV10 in VASP. The learned potential PET-MAD ranked its faces and endings, and with D3 chose the arrangement, and but for magnetic metals and some other magnets set the film's thinning and inner displacements and each slab's far face, which DFT holds as they are. r²SCAN+rVV10 in our DFT code (PAW, 480 eV, dipole correction) relaxed up to 6 Å on each side of the interface, and the same atoms of each slab alone, for up to three pairs of endings. The values are those of the pair with the highest work of separation less the cost of its two cuts, which is the potential's less what the bare slabs gain in DFT.", "check_against_measurements": {"summary": "The works were compared with published values for 30 pairs. The 6 pairs of solid elements, whose values rest on estimated surface energies, were 0.27 J/m² off (root mean square), but the 24 of a metal on a carbide, nitride or boride, mostly measured as liquid drops and then raised by 28% (the median by which the solid metals' calculated surface energies exceed their liquids' measured surface tensions), were 1.3 J/m² too high on average, and their differences hardly beat predicting none (1.15 against 1.26 J/m²). The work functions of 41 faces, nearly all of elements, were 0.31 eV off, and 0.11 eV too low on average. Works between other compounds, and the distance, are unchecked. About a fifth of the library was added after this comparison: most of its magnets, ordered alloys and semimetals, every crystal of over 24 atoms, and those with Pr, Nd or a noble gas.", "properties": {"work of separation": {"bar": "missed, with an error in a change of 1.18 J/m², against a bar of 0.45 and 1.44 for predicting no change", "least_change_taken_as_resolved": "1.45 J/m²"}, "contact potential": {"bar": "missed, with an error in a change of 0.41 eV, against a bar of 0.30 and 0.82 for predicting no change", "least_change_taken_as_resolved": "0.45 eV"}}}, "warnings": ["Nothing tests how far the two crystals would react in time, or whether this interface could be grown. Other faces, endings or oxygen contents can give very different values."], "substrate": {"formula": "Pt", "space_group": "Fm-3m", "lattice_lengths_A": [3.935, 3.935, 3.935], "face": "(100)", "cells_in_the_ending": 1, "outer_planes_before_relaxing": "Pt, Pt at 2.0 Å", "bare_work_function_eV": 5.83}, "film": {"formula": "LaS", "space_group": "Fm-3m", "lattice_lengths_A": [5.866, 5.866, 5.866], "face": "(100)", "cells_in_the_ending": 1, "outer_planes_before_relaxing": "LaS, LaS at 2.9 Å", "on_the_relaxed_bare_face": "each element's outermost atom lies at a depth of 0.0 Å for S and 0.3 Å for La", "note": "The lattice lengths are the unstrained crystal's, and the bare levels the strained film's.", "bare_work_function_eV": 2.07}, "fit": "4 cells of LaS(100) on 9 of Pt(100), with [01-1] along [011], in 69.7 Å² and 86 atoms; the film is strained by +0.6% and +0.6% in the plane and −0.1% along its normal", "values": {"work_of_separation_J_per_m2": 3.18, "shortest_distance_across_A": 2.67, "contact_potential_eV": -3.76}, "standard_errors": {}, "definitions": {"work_of_separation_J_per_m2": "The energy to part the interface into two relaxed slabs, with the film still strained.", "shortest_distance_across_A": "The shortest distance between an atom of the substrate and one of the film.", "contact_potential_eV": "The film's work function less the substrate's, on the bare faces that join."}, "search": ["the learned potential PET-MAD, with D3's dispersion, relaxed 32 placings, and has a work of separation of 3.15 J/m² for this one", "LaS ends, before relaxing and in one cell of its face, in LaS, LaS at 2.9 Å"], "other_endings": [], "bonding": "shortest distance across 2.67 Å (La–Pt, the film's atom first); contacts within 1.17 times their covalent radii and 0.7 Å of both atoms' shortest: La–Pt 17.2 per nm² at 2.67–3.44 Å", "structure": {"cell_A": [[8.348, 0.0, 0.0], [0.0, 8.348, 0.0], [0.0, 0.0, 34.56]], "symbols": "Pt Pt Pt Pt Pt Pt Pt Pt Pt Pt Pt Pt Pt Pt Pt Pt Pt Pt Pt Pt Pt Pt Pt Pt Pt Pt Pt Pt Pt Pt Pt Pt Pt Pt Pt Pt Pt Pt Pt Pt Pt Pt Pt Pt Pt Pt Pt Pt Pt Pt Pt Pt Pt Pt La S La S La S La S La S La S La S La S La S La S La S La S La S La S La S La S", "substrate_atoms": 54, "positions_from_the_learned_potential_A": [[1.39, 1.39, 6.56], [8.35, 8.35, 8.47], [1.39, 1.39, 10.43], [0.03, 8.32, 12.39], [1.43, 1.34, 14.37], [8.34, 0.02, 16.35], [1.39, 4.18, 6.56], [8.35, 2.78, 8.47], [1.39, 4.17, 10.43], [0.02, 2.78, 12.36], [1.43, 4.22, 14.37], [8.31, 2.78, 16.17], [1.39, 6.96, 6.56], [8.35, 5.57, 8.47], [1.39, 6.96, 10.43], [0.03, 5.59, 12.39], [1.46, 6.95, 14.54], [8.34, 5.53, 16.36], [4.17, 1.39, 6.56], [2.78, 8.35, 8.47], [4.17, 1.39, 10.43], [2.78, 8.32, 12.43], [4.14, 1.34, 14.35], [2.81, 0.05, 16.73], [4.17, 4.18, 6.56], [2.78, 2.78, 8.47], [4.17, 4.17, 10.43], [2.78, 2.78, 12.41], [4.14, 4.22, 14.35], [2.8, 2.78, 16.32], [4.17, 6.96, 6.56], [2.78, 5.57, 8.47], [4.17, 6.96, 10.43], [2.78, 5.59, 12.43], [4.12, 6.95, 14.52], [2.81, 5.5, 16.73], [6.96, 1.39, 6.56], [5.57, 8.35, 8.47], [6.96, 1.39, 10.43], [5.55, 8.33, 12.39], [6.97, 1.35, 14.25], [5.6, 0.03, 16.33], [6.96, 4.18, 6.56], [5.57, 2.78, 8.47], [6.96, 4.17, 10.43], [5.55, 2.78, 12.36], [6.97, 4.21, 14.25], [5.6, 2.78, 16.13], [6.96, 6.96, 6.56], [5.57, 5.57, 8.47], [6.96, 6.96, 10.43], [5.55, 5.59, 12.39], [6.97, 6.95, 14.37], [5.6, 5.53, 16.33], [7.05, 4.87, 27.75], [4.97, 6.96, 28.0], [4.97, 6.96, 24.97], [7.05, 4.87, 24.96], [7.06, 4.87, 22.08], [4.96, 6.96, 21.96], [5.01, 6.96, 18.68], [7.04, 4.82, 19.32], [2.88, 4.87, 27.75], [0.79, 6.96, 28.0], [0.79, 6.96, 24.97], [2.88, 4.87, 24.96], [2.88, 4.88, 22.0], [0.8, 6.96, 21.96], [0.74, 6.96, 18.7], [2.87, 4.91, 19.12], [7.05, 0.7, 27.75], [4.97, 2.78, 28.0], [4.97, 2.78, 24.97], [7.05, 0.7, 24.96], [7.06, 0.71, 22.08], [4.94, 2.78, 21.96], [4.93, 2.79, 18.66], [7.04, 0.75, 19.32], [2.88, 0.7, 27.75], [0.79, 2.78, 28.0], [0.79, 2.78, 24.97], [2.88, 0.7, 24.96], [2.88, 0.69, 22.0], [0.81, 2.78, 21.96], [0.82, 2.78, 18.66], [2.87, 0.66, 19.12]], "relaxed_positions_A": [[1.39, 1.39, 6.56], [8.35, 8.35, 8.47], [1.39, 1.39, 10.43], [0.01, 8.34, 12.37], [1.41, 1.37, 14.34], [8.34, 0.01, 16.34], [1.39, 4.18, 6.56], [8.35, 2.78, 8.47], [1.39, 4.17, 10.43], [0.01, 2.78, 12.36], [1.41, 4.2, 14.34], [8.34, 2.78, 16.21], [1.39, 6.96, 6.56], [8.35, 5.57, 8.47], [1.39, 6.96, 10.43], [0.01, 5.58, 12.37], [1.42, 6.96, 14.39], [8.34, 5.56, 16.34], [4.17, 1.39, 6.56], [2.78, 8.35, 8.47], [4.17, 1.39, 10.43], [2.78, 8.34, 12.37], [4.15, 1.37, 14.33], [2.78, 0.01, 16.45], [4.17, 4.18, 6.56], [2.78, 2.78, 8.47], [4.17, 4.17, 10.43], [2.78, 2.78, 12.37], [4.15, 4.2, 14.33], [2.79, 2.78, 16.37], [4.17, 6.96, 6.56], [2.78, 5.57, 8.47], [4.17, 6.96, 10.43], [2.78, 5.57, 12.37], [4.14, 6.96, 14.39], [2.78, 5.56, 16.45], [6.96, 1.39, 6.56], [5.57, 8.35, 8.47], [6.96, 1.39, 10.43], [5.56, 8.34, 12.37], [6.96, 1.37, 14.27], [5.57, 0.01, 16.33], [6.96, 4.18, 6.56], [5.57, 2.78, 8.47], [6.96, 4.17, 10.43], [5.55, 2.78, 12.35], [6.96, 4.2, 14.27], [5.57, 2.78, 16.2], [6.96, 6.96, 6.56], [5.57, 5.57, 8.47], [6.96, 6.96, 10.43], [5.56, 5.58, 12.37], [6.96, 6.96, 14.34], [5.57, 5.55, 16.33], [7.04, 4.87, 28.04], [4.96, 6.96, 28.28], [4.96, 6.96, 25.25], [7.04, 4.87, 25.24], [7.05, 4.87, 22.32], [4.96, 6.96, 22.24], [4.93, 6.96, 18.73], [7.04, 4.85, 19.54], [2.87, 4.87, 28.04], [0.78, 6.96, 28.28], [0.78, 6.96, 25.25], [2.87, 4.87, 25.24], [2.87, 4.88, 22.33], [0.78, 6.96, 22.23], [0.81, 6.96, 18.73], [2.87, 4.87, 19.53], [7.04, 0.7, 28.04], [4.96, 2.78, 28.28], [4.96, 2.78, 25.25], [7.04, 0.7, 25.24], [7.05, 0.7, 22.32], [4.95, 2.78, 22.25], [4.92, 2.78, 18.79], [7.04, 0.72, 19.54], [2.87, 0.7, 28.04], [0.78, 2.78, 28.28], [0.78, 2.78, 25.25], [2.87, 0.7, 25.24], [2.87, 0.69, 22.33], [0.79, 2.78, 22.25], [0.82, 2.78, 18.77], [2.87, 0.7, 19.53]], "largest_force_eV_per_A": 0.024}, "run_times": ["structure search with the learned potential PET-MAD and D3 (86 atoms): 131 s on 16 vCPUs (AMD EPYC).", "r²SCAN+rVV10 relaxation of a slab in our DFT code, 3 runs (32 to 86 atoms): 35 to 294 s each on 16 vCPUs (AMD EPYC).", "r²SCAN+rVV10 single point of a slab in our DFT code, 3 runs (32 to 86 atoms): 30 to 172 s each on 16 vCPUs (AMD EPYC)."]}